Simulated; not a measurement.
{"formula": "Cs2PmUSe4", "space_group": "P2/m", "property": "relaxed structure and formation energy", "method": {"name": "r²SCAN+rVV10", "program": "our DFT code", "known_error": "On compounds of Pa to Cm in our tests, with or without rVV10, it missed over 50 measured formation enthalpies by 0.07 to 0.08 eV per atom and 147 volumes by 2.2% on average. Its competing phases and elements may have used any of our builds. Put on one zero, their energies agreed within 0.13 meV per atom in nine of ten, but about one magnetic run in fifty ended in another state."}, "notes": ["A learned potential took the relaxation's first steps, and DFT finished it. No distortion of lower symmetry was looked for, except any that an order of spins or orbitals brings, so the crystal may be unstable against one.", "The hull is built from a list of measured and predicted phases of these elements, in the same method. Most of those were relaxed by a learned potential and then loosely by DFT, which in a few left the potential's cell as it was.", "The density takes Pm's mass number as 145.", "A label such as Cs1 counts that element's sites, in the structure's order.", "The formation energy is relative to bcc Cs, double hcp Pm, α-U and trigonal Se.", "Our list of phases has no other structure of this formula, so none was compared.", "Pm is calculated as trivalent, with its 4f electrons held in the core, so their moment and levels are left out. Its PAW file is pslibrary's, regenerated with an added f projector that was set by agreement with VASP.", "Holding 4f in the core leaves false steps in formation energy from one lanthanide to the next. The energy above the hull mostly cancels these steps. A frozen 4f shell overstates the lanthanides' contraction.", "A partly filled 5f shell has several states in r²SCAN, and a calculation can end in one that is up to 0.1 eV per atom above the lowest, with another gap and another ranking of the magnetic orders.", "The moments on uranium are the spins alone, without the orbital moment, which opposes the spin and is usually as large or larger. The real moments on uranium, and their order, may be quite different, or they may vanish.", "In our tests on compounds of Th, Pa and U, spin–orbit coupling's change in the formation energy was up to 0.08 eV per atom more positive in VASP than in our DFT code.", "Its values with spin–orbit coupling are our DFT code's without it, plus the changes that VASP finds in r²SCAN, since our DFT code can't add it with our PAW files that hold 4f electrons in the core.", "r²SCAN+rVV10 can give a metal moments that are too large, or that the real one lacks, and can choose the wrong order."], "caution": "Some of these results are doubtful; see the notes after them.", "structure": {"cell": {"a": 7.495, "b": 4.325, "c": 8.711, "beta": 106.65}, "sites": [["Cs", "1a", 0, 0, 0], ["Cs", "1e", 0.5, 0.5, 0], ["Pm", "1f", 0, 0.5, 0.5], ["U", "1g", 0.5, 0, 0.5], ["Se", "2m", 0.2302, 0, 0.6914], ["Se", "2n", 0.2691, 0.5, 0.3087]], "relaxed_in": "r²SCAN+rVV10", "before_relaxation": {"source": "a calculated one from the Alexandria database", "space_group": "P2/m", "cell": {"a": 7.5, "b": 4.335, "c": 8.777, "beta": 106.58}, "sites": [["Cs", "1a", 0, 0, 0], ["Cs", "1e", 0.5, 0.5, 0], ["Pm", "1f", 0, 0.5, 0.5], ["U", "1g", 0.5, 0, 0.5], ["Se", "2m", 0.2342, 0, 0.6896], ["Se", "2n", 0.2756, 0.5, 0.3125]]}}, "values": {"formation_energy_eV_per_atom": -1.831, "energy_above_hull_meV_per_atom": 0, "band_gap_eV": 0.0, "states_at_fermi_level_per_eV_per_atom": 0.06, "unenhanced_sommerfeld_coefficient_mJ_per_K2_per_mol_of_atoms": 0.13, "density_g_per_cm3": 5.92, "volume_Å3_per_atom": 33.82, "magnetic_order_without_4f_moments": "ferromagnetic", "kind_of_order_is_decided_in_this_method": false, "net_moment_without_4f_moments_μB_per_formula_unit": 3.0, "formation_energy_with_spin_orbit_eV_per_atom": -1.808, "band_gap_with_spin_orbit_eV": 0.0, "states_at_fermi_level_with_spin_orbit_per_eV_per_atom": 0.05, "dimensions_of_bonding": 3, "is_polar": false, "nearest_neighbours_Å": {"Pm–Se": 2.96, "U–Se": 2.97, "Cs–Se": 3.59}, "neighbours": {"Cs1": "6 Se at 3.59 Å", "Cs2": "6 Se at 3.59 Å", "Pm": "6 Se at 2.96 Å [PmSe₆ octahedron, angles 86 to 94°]", "U": "6 Se at 2.97 Å [USe₆ octahedron, angles 86 to 94°]", "Se1": "2 Pm at 2.96 Å, 1 U at 2.97 Å and 3 Cs at 3.59 Å", "Se2": "1 Pm at 2.96 Å, 2 U at 2.97 Å and 3 Cs at 3.59 Å"}, "lowest_mixture_of_other_formulas": [{"formula": "CsPmSe2", "space_group": "R-3m", "share_of_atoms": 0.5, "formation_energy_eV_per_atom": -2.035, "structure_is_from": "Alexandria"}, {"formula": "CsUSe2", "space_group": "P6_3/mmc", "share_of_atoms": 0.5, "formation_energy_eV_per_atom": -1.624, "structure_is_from": "Alexandria"}], "energy_above_that_mixture_meV_per_atom": -1}, "notes_on_the_results": {"notes": ["The values with spin–orbit coupling rest on a further run, with no atom moved and the spins started along c. All the others leave it out. With Pa to Cm we haven't tested the coupling's effect on the formation energy against measurement, and it can differ much between functionals and between programs. The coupling's change in the states at the Fermi level is from a coarse mesh of k-points, which in our tests left it up to 0.06 per eV per atom off.", "The states at the Fermi level are averaged over about 0.1 eV. Its bands overlap so little that this average may be what gives it most of them, so they and the Sommerfeld coefficient are only rough.", "Through its 6 Se, Pm shares edges with 2 Pm and 4 U. Through its 6 Se, U shares edges with 4 Pm and 2 U. That count leaves out Cs.", "Promethium and uranium have no stable isotopes, so this crystal is radioactive.", "The magnetic order is undecided, since an order that lay near or below parallel spins in rougher runs has no final run on this structure.", "Any gap is under 0.05 eV, as the valence and conduction bands touch or nearly do. r²SCAN puts the filled 5f levels of uranium too high and the empty ones too low, which can close a gap, and then makes its magnetic order unreliable.", "In VASP's r²SCAN it has no gap with spin–orbit coupling, as the valence and conduction bands, of both spins together, overlap by at least 0.10 eV. Without it there is none, as they touch.", "Its bands, in r²SCAN+rVV10, touch or overlap only slightly, and that functional can close a real gap."]}, "run_times": {"relaxation_and_ground_state": ["The learned potential PET-OMat, first guess at the structure, which DFT may not use (8 atoms): 11 s on 4 vCPUs (AMD EPYC).", "Our DFT code, r²SCAN+rVV10 single point (8 atoms, 36 k-points, spin-polarised): 4.5 min on 4 vCPUs (AMD EPYC).", "Our DFT code, r²SCAN+rVV10 single point, 16 runs (spin-polarised): from 30 s (8 atoms, 168 k-points, light settings) to 16 min (8 atoms, 400 k-points) on 16 vCPUs, summing to 47 min.", "Our DFT code, r²SCAN+rVV10 relaxation, with its SCF unconverged, 2 runs (spin-polarised): 77 s (8 atoms, 150 k-points) and 34 min (32 atoms, 40 k-points, 3 steps) on 16 vCPUs.", "Our DFT code, r²SCAN+rVV10 relaxation, 5 runs (spin-polarised): from 2.5 min (8 atoms, 320 k-points, 4 steps) to 23 min (32 atoms, 18 k-points, 4 steps) on 16 vCPUs, summing to 54 min.", "Our DFT code, r²SCAN+rVV10 relaxation (32 atoms, 40 k-points, spin-polarised, 6 steps): 52 min on 32 vCPUs (AMD EPYC).", "Our DFT code, r²SCAN+rVV10 single point (8 atoms, 168 k-points, light settings): 9 s on 4 vCPUs (AMD EPYC).", "Our DFT code, r²SCAN+rVV10 single point, 5 runs (spin-polarised): from 90 s (8 atoms, 350 k-points) to 11 min (32 atoms, 100 k-points) on 16 vCPUs (Intel Xeon), summing to 25 min.", "Our DFT code, r²SCAN+rVV10 single point with band energies, 4 runs (8 atoms, 350 k-points, spin-polarised): from 84 s (bands at 1 k-point) to 1.8 min (bands at 469 k-points) on 16 vCPUs (Intel Xeon), summing to 6.1 min."]}}